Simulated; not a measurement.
{"formula": "Nb2WSi6", "space_group": "C222", "property": "Bader charges", "method": {"name": "r²SCAN, with Bader's analysis of the density", "program": "our DFT code", "known_error": "In our tests on over 100 crystals, our DFT code's and VASP's mean charges of an element differed by 0.01 e in the median, and by about 0.3 e at most, in perchlorates, where our DFT code's match a calculation with all the electrons."}, "notes": ["Sites are numbered by element in the order of the structure's list, and are given only where an element's atoms differ by 0.05 e or more.", "A Bader charge is not an oxidation state: in a salt it's usually smaller, and in an alloy it also counts how the atoms share the space.", "Our own script averages the atoms' charges, and gives any maximum of the density on a bond between two like atoms of a non-metal or metalloid to those atoms.", "Electrons between the atoms, as in an electride, count as an atom's unless the density has a maximum there.", "The values leave out spin–orbit coupling."], "values": {"mean_charges_e": {"Nb": 0.89, "W": 0.21, "Si": -0.33}, "charges_of_unlike_sites_e": {"Si1": -0.29, "Si2": -0.35}, "mean_basin_volumes_Å3": {"Nb": 13.3, "W": 15.8, "Si": 14.1}}, "structure": {"cell": {"a": 4.718, "b": 8.244, "c": 6.534}, "sites": [["Nb", "4k", 0.25, 0.25, 0.6668], ["W", "2a", 0, 0, 0], ["Si", "4g", 0, 0.3396, 0], ["Si", "8l", 0.2395, 0.4215, 0.3315]], "relaxed_in": "r²SCAN", "starting_structure": "a calculated one from the Alexandria database"}, "ground_state": {"method": "r²SCAN", "program": "our DFT code", "energy_above_hull_meV_per_atom": 22, "magnetic_order": "none"}, "run_times": {"this_property": ["Our DFT code, r²SCAN single point with Bader charges (9 atoms, 756 k-points): 44 s on 4 vCPUs (AMD EPYC)."]}}